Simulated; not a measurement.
{"formula": "MoMn2Pt9", "space_group": "P4/mmm", "property": "magnetocrystalline anisotropy and orbital moments", "method": {"name": "r²SCAN with spin–orbit coupling, in the projected form, by second variation, summed by tetrahedra", "program": "dft", "known_error": "On 20 ferromagnetic metals in our tests, given their measured structures and orders, it had the measured easy direction for 16 and the anisotropy constant within a factor of two for 10, but another order can reverse its sign. r²SCAN has no unique form for spins that can tilt. On 60 random magnets with small cells, in the DFT code but with smearing, older PAW data and coarser k-meshes, the spin–orbit part in its multicollinear form, which we trust less, differed from the projected form's by a median of 21%, and had the other sign for 6. In the projected form, second variation came within 10% of self-consistent runs for 56 of the 58 of those that had both."}, "notes": ["With so heavy an element, second variation can be a third off a self-consistent result.", "The anisotropy is for 0 K, and includes the dipolar energy. We haven't tested the orbital moments against measurements.", "An element's sites are numbered as they come in the structure.", "The remaining notes are on the crystal's structure and ground state.", "r²SCAN can give a metal moments that are too large, or that the real one lacks, and can choose the wrong order."], "caution": "Some of these results are doubtful; see the notes after them.", "structure": {"cell": {"a": 3.92, "c": 11.787}, "sites": [["Mo", "1a", 0, 0, 0], ["Mn", "2g", 0, 0, 0.3375], ["Pt", "1c", 0.5, 0.5, 0], ["Pt", "2e", 0, 0.5, 0.5], ["Pt", "2h", 0.5, 0.5, 0.3327], ["Pt", "4i", 0, 0.5, 0.1641]], "relaxed_in": "r²SCAN", "starting_structure": "a calculated one from the Alexandria database"}, "values": {"anisotropy_constant_MJ_per_m3": 0.15, "anisotropy_energy_meV_per_magnetic_atom": 0.082, "easy_axis": "c", "direction_is_clear_of_the_k_point_error": false, "spin_magnetisation_T": 0.69, "orbital_moments_μB": {"spins along c": {"Mo": 0.055, "Mn": 0.026, "Pt1": -0.008, "Pt2": 0.03, "Pt3": 0.025, "Pt4": 0.008}, "spins along [110]": {"Mo": 0.048, "Mn": 0.028, "Pt1": -0.008, "Pt2": 0.032, "Pt3": 0.023, "Pt4": 0.012}}}, "ground_state": {"method": "r²SCAN", "program": "dft", "energy_above_hull_meV_per_atom": 8, "magnetic_order": "ferromagnetic"}, "notes_on_the_results": {"notes": ["Spin–orbit coupling is added to the collinear state by second variation. In r²SCAN the spin moments within atomic spheres are Mo 0.64, Mn 4.16, Pt1 0.08, Pt2 0.26, Pt3 0.24, Pt4 0.15 μB. The magnetic atoms are taken to be those of Mn.", "The easy axis comes out as c. Spins at right angles to it, along [110], cost 0.082 meV per magnetic atom more, so K = 0.146 MJ/m³, to within about 0.082 from the k-points and how they are summed. K is too near its error, so which direction is easier isn't settled.", "In meV per magnetic atom, the energy along [110] less that along c is made of +0.148 from spin–orbit coupling in second variation with smearing, −0.036 from removing the smearing and −0.030 from the dipolar fields between the atoms (without a sample's shape). Half the change in each element's spin–orbit energy is Mo +0.006, Mn +0.121, Pt +0.217. That splits what two elements cause together equally between them, and would add up to the first part if second order were exact. Here the shares add up to +0.345, which is far from it, so they are at best a rough guide to which element causes the anisotropy.", "Orbital moments are means over a site's atoms, projected on orthogonalised (Löwdin) atomic orbitals, in second variation, and positive where parallel to the atom's spin.", "The anisotropy field 2|K|/M would be 0.53 T and the hardness 0.62, but no field, magnetic hardness or energy product is given as a value, since K's sign isn't settled.", "The dipolar part is summed over the spin density of the run without spin–orbit coupling. It leaves out each atom's field on itself, taking an atom to be all the points that lie nearest to it.", "In its projected form, r²SCAN sees the spin density only along the direction that is being tested, so a tilt of the spins away from that direction has no exchange field.", "By the DFT code's own check, second variation's spin–orbit part may be off even in sign, through terms of higher order in the coupling or too coarse a k-mesh.", "The finest k-mesh has 5,400 points. The directions' energies are summed on it by tetrahedra, which have no smearing but converge more slowly with the k-mesh. The density, the spin and orbital moments and the elements' shares have a Gaussian smearing of 0.1 eV. The PAW data and the cutoff, of 627 eV, are the defaults of the DFT code."]}, "run_times": {"this_property": ["r²SCAN single point (12 atoms, 200 k-points, spin-polarised): 89 s on 4 vCPUs (Intel Xeon).", "NumPy and SciPy, dipolar sum over the spin density: 10 s on 4 vCPUs (Intel Xeon).", "r²SCAN single point with force-theorem magnetic anisotropy, continued from the converged state, 2 runs (12 atoms, 200 k-points, spin-polarised): 13 min (1,600-point k-mesh for the non-self-consistent bands) and 23 min (5,400-point k-mesh for the non-self-consistent bands) on 4 vCPUs (Intel Xeon).", "Together these used 2.5 vCPU-hours."]}}